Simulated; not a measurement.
{"formula": "CaMg5As4", "space_group": "P-3m1", "property": "surface energy and band edges", "of": {"face": "(0 0 0 1)", "termination": "half a plane of Mg, with As at 1.56 Å beneath it as cut"}, "method": {"name": "r²SCAN on a slab, with HSE06 for the band edges that are marked so", "program": "dft", "known_error": "In our tests on ten faces, ionisation energies were on average 0.4 eV off in HSE06 and 0.8 in r²SCAN, and up to 1.1 and 1.7 too low (MgO), and seven faces' affinities 0.3 and 0.4 eV off on average, and up to 0.9 and 1.2; the surface energy is untested."}, "notes": ["The cut leaves half of one plane on each side, and a face that ends in a whole plane can have very different values.", "The cut breaks 18.7 Mg–As (2.93 Å) bonds per nm², for the two new faces together.", "The slab is bare and stoichiometric. A learned potential (PET-OMat) chose its cut and starting positions, from which r²SCAN relaxed it, with its middle held. A reconstruction may have been missed.", "The remaining notes are on the crystal's structure and ground state.", "The gap in r²SCAN is typically 20 to 30% too narrow, by our tests."], "structure": {"cell": {"a": 4.304, "c": 13.853}, "sites": [["Ca", "1a", 0, 0, 0], ["Mg", "1b", 0, 0, 0.5], ["Mg", "2d", "1/3", "2/3", 0.1895], ["Mg", "2d", "1/3", "2/3", 0.6726], ["As", "2d", "1/3", "2/3", 0.3873], ["As", "2d", "1/3", "2/3", 0.8703]], "relaxed_in": "r²SCAN", "starting_structure": "a calculated one, made by putting other elements into a structure from the Materials Project or the Crystallography Open Database and relaxing it with the learned potential PET-OMat", "slab": {"atoms": 40, "thickness_A": 27.7, "surface_cell": {"a": 4.3, "b": 7.45, "gamma": 90.0}}}, "values": {"surface_energy_J_per_m2": 0.57, "ionisation_energy_eV": 3.82, "electron_affinity_eV": 2.31, "ionisation_energy_hse06_eV": 4.0, "electron_affinity_hse06_eV": 2.33, "gap_at_face_eV": 1.51, "tensile_surface_stress_averaged_over_directions_N_per_m": -1.6, "outer_atoms_move_out_from_slab_middle_A": {"Mg": -0.78}}, "ground_state": {"method": "r²SCAN", "program": "dft", "energy_above_hull_meV_per_atom": 17, "magnetic_order": "none"}, "run_times": {"this_property": ["The learned potential PET-OMat, first guess at the structure, which DFT may not use (10 atoms): 9 s on 4 vCPUs (AMD EPYC).", "The learned potential PET-OMat, screening and relaxations of candidate slabs, 3 runs (at most 128 atoms): from 45 s (1 face) to 7.6 min (13 faces) on 16 vCPUs, summing to 9.1 min.", "r²SCAN relaxation in a fixed cell, 8 runs (cell with vacuum): from 13 s (20 atoms, 12 k-points, 5 steps) to 87 s (100 atoms, 4 k-points, 5 steps) on 16 vCPUs (AMD EPYC), summing to 5.9 min.", "r²SCAN single point, 8 runs (cell with vacuum): from 12 s (40 atoms, 15 k-points) to 61 s (100 atoms, 6 k-points) on 16 vCPUs (AMD EPYC), summing to 3.4 min.", "r²SCAN single point, 8 runs: from 12 s (10 atoms, 70 k-points) to 24 s (20 atoms, 15 k-points, cell with vacuum) on 4 vCPUs (AMD EPYC), summing to 2.4 min.", "r²SCAN single point with band energies, 4 runs (cell with vacuum): from 46 s (40 atoms, 15 k-points, bands at 26 k-points) to 3.2 min (100 atoms, 6 k-points, bands at 17 k-points) on 16 vCPUs (AMD EPYC), summing to 6.2 min.", "r²SCAN single point with band energies, 2 runs (10 atoms, bands at 1 k-point): 6 s (54 k-points) and 7 s (36 k-points) on 4 vCPUs (AMD EPYC).", "HSE06 single point with band energies (10 atoms, 54 k-points, bands at 1 k-point): 12 s on 16 vCPUs (AMD EPYC).", "HSE06 single point, 4 runs (cell with vacuum): from 25 s (20 atoms, 6 k-points) to 1.8 min (60 atoms, 2 k-points) on 16 vCPUs (AMD EPYC), summing to 3.5 min.", "Together these used 7.7 vCPU-hours.", "These runs were for 4 cuts of its faces together."]}}